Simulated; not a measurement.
{"formula": "GaSe", "space_group": "C2/m", "property": "point defect", "of": {"defect": "Ga vacancy", "site": ["Ga", "4i", 0.2539, 0, 0.699]}, "method": {"name": "r²SCAN+rVV10 supercell at one k-point, searched from several starting structures in PBEsol, corrected for its size, and set against HSE06's band edges", "program": "VASP 6.6.1, with our DFT code for the band edges and the permittivity, and pydefect 0.10.1 for the correction"}, "notes": ["Charges from +3 to −3 were calculated, in a supercell of 48 atoms whose images lie 10.0 Å apart. There, at one mean-value k-point, away from Γ, VASP relaxed 26 defect structures with PBEsol, and then, with r²SCAN+rVV10, the best at each charge that the defect held. A relaxation stops, often at its first step in the second functional, once it is predicted to gain under 4 meV more in the first or 8 meV in the second, and that gain is counted. One that runs out of steps may have up to 50 meV left. The size correction (after Kumagai and Oba) uses a static permittivity of 6.2 to 11.2 by axis. Of three sites it is on the one that is lowest at a charge of +1, by 0.64 and 0.75 eV in PBEsol. Its other charges were started only there, and on another site its levels may differ.", "Two or more of the vacancy's holes can bond the anions around it in many ways, and the search began from few of those. In our tests on cations' vacancies a wider one lowered some states by over 1 eV, and changed the stable charges of 25 of 38, mostly by adding a positive one low in the gap. So at the charges that hold that many holes the energy may be too high, and a stable charge or a level may be missing or wrong.", "The remaining notes are on the crystal's structure and ground state.", "The gap in r²SCAN+rVV10 is typically 20 to 30% too narrow, by our tests."], "caution": "Some of these results are doubtful; see the notes after them.", "values": {"host_band_gap_eV": 2.15, "stable_charges": [1, -1, -3], "further_charges_may_be_stable": true, "transition_levels": [{"charges": "+1/-1", "above_valence_band_eV": 0.34, "below_conduction_band_eV": 1.82}, {"charges": "-1/-3", "above_valence_band_eV": 1.91, "below_conduction_band_eV": 0.25}], "formation_energy_with_fermi_level_at_valence_band_top_eV": {"+2": 2.13, "+1": 1.68, "0": 2.2, "-1": 2.35, "-2": 4.31, "-3": 6.17}, "formation_energy_with_fermi_level_in_mid_gap_eV": 1.28, "growth_for_these_energies": {"favours_the_defect": "most", "chemical_potentials_from_elements_at_0_K_eV": {"Ga": -0.49}, "in_equilibrium_with": ["solid Ga₇Se₁₀ (structure by analogy)"]}, "opposite_growth": {"chemical_potentials_from_elements_at_0_K_eV": {"Ga": 0.0}, "in_equilibrium_with": ["elemental Ga"], "adds_to_formation_energy_eV": 0.49}, "capture_of_a_carrier": {"charge_before": 1, "captures": "electron", "zero_phonon_line_eV": 1.64, "relaxation_energy_eV": 1.72, "mean_phonon_energy_meV": null, "huang_rhys_factor": null, "classical_barrier_to_nonradiative_capture_eV": null, "emission_peak_if_radiative_eV": null, "emission_width_at_300_K_eV": null}}, "structure": {"cell": {"a": 16.601, "b": 3.757, "c": 9.818, "beta": 104.74}, "sites": [["Ga", "4i", 0.0665, 0, 0.0876], ["Ga", "4i", 0.2539, 0, 0.699], ["Ga", "4i", 0.3623, 0, 0.5754], ["Se", "4i", 0.0441, 0, 0.3296], ["Se", "4i", 0.3438, 0, 0.3202], ["Se", "4i", 0.3423, 0, 0.9418]], "relaxed_in": "r²SCAN+rVV10", "starting_structure": "a calculated one from the Alexandria database"}, "ground_state": {"method": "r²SCAN+rVV10", "program": "our DFT code", "energy_above_hull_meV_per_atom": 17, "magnetic_order": "none"}, "notes_on_the_results": {"notes": ["Aligned by the mean electrostatic potential, HSE06's valence-band top lies 0.21 eV below r²SCAN+rVV10's, and its conduction-band bottom 0.27 eV above r²SCAN+rVV10's, whose gap is 1.68 eV with the supercell's settings. Unless it is said below, a deep level stays put while those edges move, so its depth changes by that edge's shift.", "The level (+1/−1) takes more than one electron at once (negative U), and there the charge 0 lies 0.18 eV higher. The level (−1/−3) takes more than one electron at once, but there the charge −2 lies 0.05 eV higher, so near that a negative U isn't shown.", "At a charge of +1, one Se atom nearby moves 1.6 Å, and then has 3 Ga at 2.34 to 2.55 Å, while one other Se atom moves 1.1 Å towards the site. At a charge of −1, one Se atom nearby moves 1.0 Å towards the site, and then has 3 Ga at 2.48 Å. At a charge of −3, one Ga atom nearby moves 1.1 Å, to lie between two empty sites, and then has 6 Se at 2.86 to 3.37 Å and 2 Ga at 3.38 Å.", "At a charge of +1 the defect can capture an electron from the conduction-band bottom, which frees 1.64 eV. The atoms then rearrange, by 18.7 amu^½ Å in mass-weighted distance, and give 1.72 eV to phonons, which is more than that, so it gives off no light. Of that relaxation, 0.05 eV is the correction for the cell's size, mostly for the ions' polarisation beyond it. The motion and its forces are only those within the cell. An atom moves by 1.5 Å or more, so that distance is too long if a like site lies nearer. By the forces that set off that motion, the phonons' mean energy is 9 meV, and so the Huang–Rhys factor is 194. The two states' parabolas cross 0.00 eV up, which is the classical barrier to capture without light. Any error in HSE06's gap passes into these energies. This capture is at the level (+1/0), 0.51 eV above the valence-band top and 1.64 eV below the conduction-band bottom. That isn't among the levels above, since the state at a charge of 0 misses being stable by 0.18 eV where it comes nearest. In that state, with one unpaired electron and 46% of the atoms' spin on two Se, one Se atom nearby moves 1.0 Å towards the site, and then has 3 Ga at 2.49 Å. One pair of parabolas doesn't describe so long a move, so the phonons' energy, the Huang–Rhys factor and the barrier can't be trusted. In our tests in GaN, this method's emission peaks were 0.15 to 0.9 eV too low.", "That near the conduction-band bottom, and at so high a charge, (−1/−3) may not lie in the gap at all, given the error of the correction for the cell's size.", "With the Fermi level at the valence-band top, the formation energy is 3.00 eV at a charge of +3. By these runs that charge is never stable, and in a larger cell the defect may not keep it.", "With the Fermi level less than 0.10 eV below the conduction-band bottom its energy is below zero, so it would form until it had pushed the Fermi level back.", "At a charge of +2, where it isn't stable, the last carriers may be the band's own, which only so small a cell holds near the defect. The size correction reaches 2.3 eV, so the energy at a charge of −3 is less sure. The level (−1/−3) lies inside r²SCAN's own conduction band, and would leave the gap if it moved with that edge to HSE06's. Only the nearest neighbours are listed, so longer bonds may be left out.", "The remaining notes are on the crystal's structure and ground state.", "The crystal lies 17 meV per atom above another structure of this formula, a measured one (COD 2105478) in space group P-6m2."], "on_the_method": {"known_error": "This sort of defect wasn't checked systematically, but donors' levels deeper than 0.1 eV were 0.4 eV from measured ones on average, and anion vacancies' 0.6 eV; formation energies were 0.5 eV off for Schottky and Frenkel pairs, nearly all in halides, and a like calculation of neutral oxygen vacancies was 0.8 eV off."}}, "run_times": {"this_property": ["Our DFT code, r²SCAN single point, 2 runs (12 atoms): 20 s (36 k-points) and 36 s (144 k-points) on 4 vCPUs (AMD EPYC).", "Our DFT code, r²SCAN single point with band energies (12 atoms, 36 k-points, bands at 61 k-points): 8 s on 16 vCPUs (AMD EPYC).", "Our DFT code, r²SCAN single point with band energies (12 atoms, 36 k-points, bands at 5 k-points): 16 s on 4 vCPUs (AMD EPYC).", "Our DFT code, HSE06 single point with band energies (12 atoms, 36 k-points, bands at 3 k-points): 1.9 min on 16 vCPUs (Intel Xeon).", "Our DFT code, r²SCAN single point with band energies (12 atoms, 60 k-points, bands at 4 k-points): 12 s on 4 vCPUs (Intel Xeon).", "Our DFT code, r²SCAN DFPT Γ-point phonons, permittivity and Born charges with their ground state (12 atoms, 60 k-points, further k-points of its own for the field's response): 95 s on 16 vCPUs (Intel Xeon).", "pydefect, finite-size charge corrections, 30 runs: 2 to 3 s each on 4 vCPUs, summing to 72 s.", "Its runs, timed or not, include those on the perfect crystal, and any on an element, but not those behind its hull of competing phases."]}}